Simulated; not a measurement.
{"formula": "Cd2Fe2O7", "space_group": "Fd-3m", "property": "Bader charges", "method": {"name": "r²SCAN+U (U = 2.5 eV on Fe), with Bader's analysis of the density", "program": "our DFT code", "known_error": "In our tests on over 100 crystals, our DFT code's and VASP's mean charges of an element differed by 0.01 e in the median, and by about 0.3 e at most, in perchlorates, where our DFT code's match a calculation with all the electrons."}, "notes": ["Sites are numbered by element in the order of the structure's list, and are given only where an element's atoms differ by 0.05 e or more.", "A Bader charge is not an oxidation state: in a salt it's usually smaller, and in an alloy it also counts how the atoms share the space.", "Our own script averages the atoms' charges, and gives any maximum of the density on a bond between two like atoms of a non-metal or metalloid to those atoms.", "The remaining notes are on the crystal's structure and ground state.", "In our tests on oxides, the gap in r²SCAN with a U missed measured ones by 0.5 eV on average, and was about as often too wide as too narrow.", "r²SCAN+U can choose the wrong magnetic order, or give one to a crystal that really has none."], "values": {"mean_charges_e": {"Cd": 1.38, "Fe": 2.02, "O": -0.97}, "charges_of_unlike_sites_e": {"O1": -1.14, "O2": -0.94}, "mean_basin_volumes_Å3": {"Cd": 13.4, "Fe": 6.4, "O": 11.4}}, "structure": {"origin_choice": 2, "cell": {"a": 9.84}, "sites": [["Cd", "16c", 0, 0, 0], ["Fe", "16d", 0.5, 0.5, 0.5], ["O", "8a", 0.125, 0.125, 0.125], ["O", "48f", 0.4315, 0.125, 0.125]], "relaxed_in": "r²SCAN+U (U = 2.5 eV on Fe)", "starting_structure": "a guess, made by putting other elements into another crystal's structure, and relaxing or resizing it with learned potentials"}, "ground_state": {"method": "r²SCAN+U", "program": "our DFT code", "energy_above_hull_meV_per_atom": 126, "magnetic_order": "ferromagnetic"}, "run_times": {"this_property": ["Our DFT code, r²SCAN+U single point with Bader charges (22 atoms, 6×6×6 k-mesh, spin-polarised): 2.1 min on 4 vCPUs (Intel Xeon)."]}}